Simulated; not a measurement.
{"material": "amorphous Si₅₃Al₄₇ oxynitride with 25% N", "family": "silicate glasses and oxynitrides", "design": {"base": "Si", "second": "Al", "second_percent": 47, "third": null, "third_percent": 0, "fourth": null, "fourth_percent": 0, "nitrogen": 25}, "nominal_atomic_percent": {"Al": 18.3, "N": 15.27, "O": 45.8, "Si": 20.63}, "method": "One cell of this glass, which learned potentials quenched from the melt and DFT then relaxed. One cell's values scatter about the glass's. Springs kept the hot anions from pairing. So fast a quench leaves more disorder than a real glass has, and the composition may really crystallise or unmix. VASP then calculated the cells in r²SCAN+rVV10 at one k-point, without spin. A cell counts as relaxed if no force is over 0.15 eV/Å. A learned potential proposes how the ions follow a strain or a field, and directions in which it slides are pinned. That can leave one cell's modulus a fifth too high. The moduli are Voigt's averages, an upper bound. Neighbours are counted within 1.32 times the cation's usual distance to its three nearest anions, and their means are over the cations. The mean bond length averages each kind of bond's median. The formation energy is from the elements' crystals and molecules, whose runs had their own cutoff and k-meshes, with no correction. The electrons' responses are plain r²SCAN's. The spectrum is of independent electrons on a finer mesh, with the empty bands raised by HSE06's shift. Tauc's line is fitted where α is 30,000 to 200,000 per cm, and no gap is given where it ends well below the cells' lowest transitions. The index is at 633 nm, from ε∞ in a finite field, with that spectrum's dispersion.", "check_against_measurements": {"summary": "Against measurements on dense films and bulk glasses of oxides and oxynitrides, this method's mean error, and its root-mean-square error in a change, were: density 1% low and 5% (45 cases); Young's modulus 18% low and 21% (29 cases); index 1% high and 3% (34 cases); dielectric constant κ 3% low and 37% (76 cases); Tauc gap 13% low and 23% (31 cases, and 1 with no value). Over amorphous materials of all sorts, they were 1% high and 2% for 50 bond lengths, and 1% high and 13% for 53 coordination numbers. No formation energy or thermal conductivity was compared.", "properties": {"density": {"bar": "met", "least_change_taken_as_resolved": "12%"}, "Young's modulus": {"bar": "missed, with an error in a change of 21% (23% among films), against a bar of 11% and 64% for predicting no change", "least_change_taken_as_resolved": "26%"}, "refractive index": {"bar": "missed, with an error in a change of 4.1% among films, against a bar of 3.5% and 19% for predicting no change", "least_change_taken_as_resolved": "7%"}, "dielectric constant κ": {"bar": "missed, with an error in a change of 37% (45% among films), against a bar of 15% and 90% for predicting no change", "least_change_taken_as_resolved": "45%"}, "Tauc gap": {"bar": "missed, with an error in a change of 23%, against a bar of 9% and 39% for predicting no change", "least_change_taken_as_resolved": "26%"}, "mean bond length": {"bar": "missed, with an error in a change of 2.7% among films, against a bar of 2% and 22% for predicting no change", "least_change_taken_as_resolved": "4%"}, "mean coordination number": {"bar": "missed, with an error in a change of 13% (15% among films), against a bar of 10% and 69% for predicting no change", "least_change_taken_as_resolved": "17%"}}}, "atoms_in_the_cell": {"Al": 18, "N": 16, "O": 47, "Si": 22}, "density_g_per_cm3": 2.673, "youngs_modulus_gpa": 108.818, "mean_coordination": 4.15, "mean_bond_length_angstrom": 1.732, "formation_energy_ev_per_atom": -2.501, "static_dielectric_constant": 6.18, "refractive_index": 1.663, "tauc_gap_ev": 5.722, "bulk_modulus_gpa": 84.786, "shear_modulus_gpa": 42.306, "electronic_dielectric_constant": 2.717, "hse06_gap_between_levels_at_gamma_ev": 4.723, "failures": [], "structure_from_the_learned_potential": {"cubic_cell_side_angstrom": 10.908, "positions_angstrom": {"Al": [[9.311, 8.471, 4.974], [9.981, 6.637, 10.439], [6.936, 2.492, 5.436], [3.955, 7.002, 6.109], [2.231, 2.681, 6.742], [10.023, 0.171, 9.646], [2.549, 6.056, 2.498], [2.113, 5.4, 10.432], [8.821, 2.687, 2.621], [5.515, 8.75, 8.79], [0.177, 3.981, 9.064], [4.008, 3.265, 3.94], [7.719, 6.727, 9.227], [6.377, 8.973, 4.08], [3.469, 1.659, 1.782], [8.926, 0.906, 5.251], [10.124, 3.476, 6.507], [1.639, 5.281, 5.352]], "N": [[9.63, 6.78, 3.977], [9.275, 7.563, 9.027], [7.945, 3.336, 1.085], [4.268, 0.111, 1.237], [4.619, 8.254, 4.789], [5.351, 3.167, 5.135], [2.871, 3.939, 5.344], [0.968, 8.478, 8.443], [2.062, 3.562, 9.681], [2.139, 6.766, 6.186], [2.976, 5.08, 1.072], [3.878, 2.984, 7.617], [10.531, 8.358, 6.36], [6.979, 5.552, 8.035], [9.594, 9.953, 0.156], [9.332, 0.907, 2.154]], "O": [[2.269, 9.61, 10.694], [4.115, 6.075, 3.444], [0.742, 0.682, 3.622], [4.79, 5.476, 6.615], [7.648, 5.827, 2.31], [2.626, 9.233, 6.488], [3.03, 1.831, 3.513], [1.18, 5.542, 3.545], [4.49, 3.162, 10.574], [6.067, 7.254, 9.545], [1.948, 1.909, 1.011], [0.789, 3.413, 7.42], [9.692, 10.212, 8.208], [9.571, 4.445, 7.975], [9.819, 4.084, 3.066], [7.958, 3.471, 6.484], [0.532, 1.147, 9.694], [8.525, 1.133, 10.428], [0.355, 5.501, 10.061], [9.516, 10.318, 4.449], [9.407, 7.46, 1.299], [3.059, 10.365, 4.242], [7.36, 0.776, 6.179], [8.287, 5.725, 10.668], [6.772, 9.689, 8.059], [3.097, 1.006, 9.804], [2.656, 7.005, 9.962], [6.99, 10.451, 1.087], [5.81, 5.1, 0.772], [4.665, 9.784, 9.772], [10.104, 1.865, 5.952], [8.056, 2.108, 4.139], [10.793, 4.757, 5.419], [5.056, 10.416, 6.218], [7.4, 9.124, 5.587], [10.045, 3.204, 10.235], [4.487, 3.18, 2.194], [2.061, 1.191, 5.92], [4.75, 7.578, 7.624], [5.999, 10.598, 3.488], [4.292, 5.175, 9.099], [5.315, 8.557, 2.311], [10.828, 9.388, 2.464], [2.684, 7.828, 2.503], [7.59, 3.196, 9.194], [0.466, 7.902, 0.12], [7.854, 8.373, 3.291]], "Si": [[6.657, 10.241, 6.586], [2.14, 0.782, 4.399], [1.339, 8.158, 6.772], [10.166, 8.656, 8.063], [5.599, 10.257, 1.952], [3.74, 3.6, 9.168], [4.367, 3.915, 6.279], [3.593, 10.574, 10.602], [7.928, 4.196, 7.945], [5.379, 6.103, 8.271], [1.727, 8.286, 9.931], [4.434, 4.258, 0.909], [8.581, 7.058, 2.705], [4.139, 7.72, 3.178], [1.806, 1.9, 10.32], [10.357, 10.828, 3.081], [7.406, 4.945, 0.964], [8.5, 0.114, 0.875], [8.532, 2.81, 10.473], [3.814, 9.663, 5.48], [10.442, 5.294, 3.889], [10.368, 8.815, 1.032]]}}, "structure_relaxed_by_dft": {"cubic_cell_side_angstrom": 10.891, "positions_angstrom": {"Al": [[9.306, 8.456, 4.953], [9.977, 6.625, 10.403], [6.945, 2.491, 5.418], [3.942, 6.997, 6.116], [2.23, 2.662, 6.745], [9.99, 0.167, 9.613], [2.547, 6.039, 2.488], [2.151, 5.42, 10.377], [8.825, 2.68, 2.604], [5.505, 8.735, 8.797], [0.186, 3.987, 9.046], [4.002, 3.248, 3.942], [7.696, 6.717, 9.228], [6.37, 8.974, 4.074], [3.451, 1.672, 1.78], [8.936, 0.901, 5.265], [10.102, 3.475, 6.504], [1.628, 5.246, 5.358]], "N": [[9.625, 6.77, 3.969], [9.247, 7.55, 9.005], [7.919, 3.318, 1.079], [4.251, 0.125, 1.234], [4.618, 8.24, 4.781], [5.357, 3.167, 5.126], [2.873, 3.914, 5.339], [0.954, 8.466, 8.43], [2.054, 3.545, 9.668], [2.133, 6.732, 6.196], [2.974, 5.076, 1.051], [3.88, 2.971, 7.61], [10.518, 8.341, 6.342], [6.958, 5.548, 8.025], [9.568, 9.926, 0.139], [9.328, 0.905, 2.128]], "O": [[2.233, 9.627, 10.691], [4.124, 6.061, 3.425], [0.736, 0.689, 3.619], [4.772, 5.468, 6.621], [7.629, 5.814, 2.314], [2.645, 9.192, 6.496], [3.036, 1.812, 3.515], [1.19, 5.529, 3.543], [4.489, 3.143, 10.567], [6.045, 7.237, 9.557], [1.921, 1.897, 1.016], [0.801, 3.437, 7.406], [9.651, 10.198, 8.169], [9.561, 4.455, 7.97], [9.827, 4.081, 3.019], [7.968, 3.471, 6.469], [0.513, 1.142, 9.667], [8.514, 1.13, 10.4], [0.385, 5.512, 10.014], [9.498, 10.303, 4.438], [9.399, 7.436, 1.296], [3.033, 10.324, 4.235], [7.356, 0.783, 6.174], [8.281, 5.709, 10.651], [6.751, 9.687, 8.064], [3.083, 1.017, 9.784], [2.679, 7.038, 9.94], [6.972, 10.432, 1.08], [5.805, 5.095, 0.754], [4.629, 9.753, 9.768], [10.11, 1.85, 5.989], [8.089, 2.111, 4.14], [10.762, 4.735, 5.4], [5.048, 10.412, 6.202], [7.383, 9.118, 5.584], [10.031, 3.218, 10.22], [4.475, 3.182, 2.198], [2.067, 1.168, 5.927], [4.746, 7.57, 7.625], [5.979, 10.597, 3.485], [4.256, 5.165, 9.104], [5.307, 8.551, 2.303], [10.812, 9.37, 2.454], [2.677, 7.816, 2.499], [7.58, 3.186, 9.167], [0.464, 7.886, 0.112], [7.842, 8.361, 3.292]], "Si": [[6.648, 10.237, 6.587], [2.133, 0.772, 4.4], [1.333, 8.133, 6.764], [10.134, 8.64, 8.035], [5.578, 10.25, 1.947], [3.733, 3.567, 9.161], [4.368, 3.902, 6.272], [3.572, 10.571, 10.592], [7.919, 4.202, 7.931], [5.358, 6.092, 8.279], [1.72, 8.298, 9.916], [4.428, 4.256, 0.908], [8.569, 7.044, 2.704], [4.136, 7.706, 3.172], [1.782, 1.903, 10.302], [10.339, 10.812, 3.066], [7.397, 4.933, 0.966], [8.482, 0.109, 0.863], [8.518, 2.805, 10.453], [3.81, 9.643, 5.471], [10.433, 5.283, 3.871], [10.348, 8.797, 1.023]]}}, "run_times": ["melt and quench on the learned potential PET-MAD-S 1.6 (with VASP's single points, to correct its pressure), 6 runs (100 to 103 atoms): 3,246 to 6,123 s each on 4 vCPUs (AMD EPYC, Intel Xeon).", "r²SCAN+rVV10 relaxation in VASP, 6 runs (100 to 103 atoms): 180 to 487 s each on 16 vCPUs (AMD EPYC, Intel Xeon).", "r²SCAN response to a field in VASP, 4 runs (100 to 103 atoms): 414 to 1,197 s each on 16 vCPUs (AMD EPYC, Intel Xeon).", "r²SCAN+rVV10 force constants in VASP, 4 runs (100 to 103 atoms): 332 to 675 s each on 16 vCPUs (AMD EPYC, Intel Xeon).", "r²SCAN+rVV10 elastic constants in VASP, 6 runs (100 to 103 atoms): 463 to 1,079 s each on 16 vCPUs (AMD EPYC, Intel Xeon).", "HSE06 levels in VASP, 4 runs (100 to 103 atoms): 108 to 155 s each on 16 vCPUs (AMD EPYC).", "r²SCAN optical spectrum in VASP, 4 runs (100 to 103 atoms): 335 to 557 s each on 16 vCPUs (AMD EPYC)."]}